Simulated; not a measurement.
{"material": "amorphous Al₉₅La₅ oxide", "family": "amorphous high-κ oxides", "design": {"base": "Al", "second": "La", "second_percent": 5, "third": null, "third_percent": 0, "fourth": null, "fourth_percent": 0, "nitrogen": 0}, "nominal_atomic_percent": {"Al": 38.0, "La": 2.0, "O": 60.0}, "method": "One cell of this glass, which learned potentials quenched from the melt and DFT then relaxed. One cell's values scatter about the glass's. Springs kept the hot anions from pairing. So fast a quench leaves more disorder than a real glass has, and the composition may really crystallise or unmix. VASP then calculated the cells in r²SCAN+rVV10 at one k-point, without spin. A cell counts as relaxed if no force is over 0.15 eV/Å. A learned potential proposes how the ions follow a strain or a field, and directions in which it slides are pinned. That can leave one cell's modulus a fifth too high. The moduli are Voigt's averages, an upper bound. Neighbours are counted within 1.32 times the cation's usual distance to its three nearest anions, and their means are over the cations. The mean bond length averages each kind of bond's median. The formation energy is from the elements' crystals and molecules, whose runs had their own cutoff and k-meshes, with no correction. The electrons' responses are plain r²SCAN's. The spectrum is of independent electrons on a finer mesh, with the empty bands raised by HSE06's shift. Tauc's line is fitted where α is 30,000 to 200,000 per cm, and no gap is given where it ends well below the cells' lowest transitions. The index is at 633 nm, from ε∞ in a finite field, with that spectrum's dispersion.", "check_against_measurements": {"summary": "Against measurements on dense films and bulk glasses of oxides and oxynitrides, this method's mean error, and its root-mean-square error in a change, were: density 1% low and 5% (45 cases); Young's modulus 18% low and 21% (29 cases); index 1% high and 3% (34 cases); dielectric constant κ 3% low and 37% (76 cases); Tauc gap 13% low and 23% (31 cases, and 1 with no value). Over amorphous materials of all sorts, they were 1% high and 2% for 50 bond lengths, and 1% high and 13% for 53 coordination numbers. No formation energy or thermal conductivity was compared.", "properties": {"density": {"bar": "met", "least_change_taken_as_resolved": "12%"}, "Young's modulus": {"bar": "missed, with an error in a change of 21% (23% among films), against a bar of 11% and 64% for predicting no change", "least_change_taken_as_resolved": "26%"}, "refractive index": {"bar": "missed, with an error in a change of 4.1% among films, against a bar of 3.5% and 19% for predicting no change", "least_change_taken_as_resolved": "7%"}, "dielectric constant κ": {"bar": "missed, with an error in a change of 37% (45% among films), against a bar of 15% and 90% for predicting no change", "least_change_taken_as_resolved": "57%"}, "Tauc gap": {"bar": "missed, with an error in a change of 23%, against a bar of 9% and 39% for predicting no change", "least_change_taken_as_resolved": "26%"}, "mean bond length": {"bar": "missed, with an error in a change of 2.7% among films, against a bar of 2% and 22% for predicting no change", "least_change_taken_as_resolved": "4%"}, "mean coordination number": {"bar": "missed, with an error in a change of 13% (15% among films), against a bar of 10% and 69% for predicting no change", "least_change_taken_as_resolved": "17%"}}}, "atoms_in_the_cell": {"Al": 38, "La": 2, "O": 60}, "density_g_per_cm3": 3.385, "youngs_modulus_gpa": 126.278, "mean_coordination": 4.75, "mean_bond_length_angstrom": 1.877, "formation_energy_ev_per_atom": -3.239, "static_dielectric_constant": 9.588, "refractive_index": 1.695, "tauc_gap_ev": 6.234, "bulk_modulus_gpa": 86.753, "shear_modulus_gpa": 50.214, "electronic_dielectric_constant": 2.833, "hse06_gap_between_levels_at_gamma_ev": 5.669, "failures": [], "structure_from_the_learned_potential": {"cubic_cell_side_angstrom": 10.351, "positions_angstrom": {"Al": [[6.483, 6.343, 0.652], [4.034, 6.589, 2.72], [7.842, 7.046, 8.923], [1.065, 7.445, 2.676], [6.486, 9.788, 8.273], [7.42, 3.823, 2.482], [7.834, 7.183, 6.037], [9.408, 8.309, 0.972], [5.884, 0.999, 5.261], [0.247, 3.186, 2.692], [3.087, 0.861, 7.12], [2.812, 6.023, 7.696], [9.747, 2.928, 9.621], [7.121, 6.517, 3.657], [8.573, 0.523, 9.779], [3.976, 0.525, 9.763], [1.277, 3.643, 7.014], [0.843, 1.057, 5.478], [1.116, 10.203, 9.371], [9.498, 5.419, 0.817], [6.445, 2.019, 0.215], [6.336, 3.7, 5.182], [4.555, 7.284, 5.31], [8.933, 1.872, 4.533], [2.328, 1.597, 1.485], [9.414, 8.692, 4.049], [5.036, 1.685, 2.733], [3.422, 6.388, 0.108], [3.308, 10.083, 4.293], [0.997, 7.051, 9.436], [4.035, 3.378, 9.208], [4.624, 7.876, 8.6], [2.233, 4.326, 0.985], [10.193, 5.69, 4.761], [9.852, 0.278, 2.243], [6.877, 4.222, 8.38], [9.829, 5.225, 7.911], [8.508, 10.149, 6.669]], "La": [[6.359, 9.243, 1.84], [2.903, 3.821, 4.46]], "O": [[4.049, 7.156, 6.989], [8.533, 6.453, 7.414], [6.185, 4.266, 6.785], [1.951, 2.106, 6.403], [4.994, 2.666, 4.433], [9.57, 6.194, 9.564], [2.7, 4.595, 6.637], [0.164, 9.014, 2.44], [2.093, 3.246, 2.372], [8.801, 2.937, 3.03], [10.316, 3.862, 0.861], [9.022, 0.208, 3.773], [3.876, 1.767, 8.422], [9.566, 1.06, 6.159], [7.751, 7.717, 0.293], [8.51, 6.125, 4.762], [4.119, 8.53, 4.133], [4.927, 0.991, 0.874], [2.951, 2.908, 0.184], [10.091, 6.803, 1.659], [4.678, 9.656, 8.689], [5.798, 3.207, 9.429], [6.474, 8.001, 8.11], [4.167, 0.487, 5.745], [3.794, 5.246, 1.503], [6.205, 2.746, 1.872], [3.923, 5.921, 4.338], [1.682, 5.802, 0.211], [1.036, 6.34, 7.824], [10.229, 1.138, 9.413], [5.014, 7.294, 0.005], [3.349, 1.018, 2.94], [0.332, 8.646, 9.976], [8.016, 8.059, 3.059], [6.784, 5.676, 9.381], [7.314, 2.214, 5.167], [6.723, 0.143, 6.627], [5.829, 6.846, 2.343], [6.746, 0.4, 9.75], [8.718, 10.015, 1.013], [0.379, 2.319, 4.342], [1.656, 10.081, 4.807], [5.927, 0.38, 3.564], [0.574, 1.496, 1.804], [1.93, 10.163, 7.852], [0.667, 3.742, 8.605], [3.714, 5.106, 9.024], [8.447, 9.732, 8.361], [2.683, 7.485, 2.06], [6.305, 7.188, 5.17], [0.606, 4.849, 3.453], [0.398, 7.372, 4.328], [8.614, 3.891, 8.478], [8.233, 2.212, 0.072], [2.416, 0.282, 0.199], [7.801, 5.214, 1.444], [8.719, 8.699, 5.718], [10.34, 4.604, 6.196], [6.666, 4.726, 3.791], [2.846, 7.501, 9.149]]}}, "structure_relaxed_by_dft": {"cubic_cell_side_angstrom": 10.354, "positions_angstrom": {"Al": [[6.491, 6.346, 0.654], [4.042, 6.588, 2.719], [7.849, 7.046, 8.926], [1.068, 7.462, 2.67], [6.49, 9.79, 8.282], [7.427, 3.826, 2.475], [7.833, 7.182, 6.042], [9.406, 8.316, 0.972], [5.894, 0.993, 5.265], [0.247, 3.179, 2.697], [3.09, 0.868, 7.117], [2.816, 6.026, 7.706], [9.747, 2.926, 9.625], [7.131, 6.515, 3.656], [8.57, 0.526, 9.788], [3.975, 0.52, 9.764], [1.28, 3.642, 7.018], [0.842, 1.058, 5.48], [1.113, 10.205, 9.372], [9.514, 5.424, 0.821], [6.441, 2.023, 0.216], [6.334, 3.706, 5.182], [4.558, 7.291, 5.315], [8.934, 1.872, 4.535], [2.329, 1.594, 1.484], [9.414, 8.693, 4.054], [5.037, 1.695, 2.734], [3.418, 6.392, 0.116], [3.312, 10.088, 4.293], [0.991, 7.054, 9.437], [4.032, 3.381, 9.212], [4.633, 7.872, 8.605], [2.212, 4.324, 0.982], [10.202, 5.692, 4.762], [9.848, 0.283, 2.245], [6.874, 4.227, 8.386], [9.831, 5.221, 7.915], [8.516, 10.146, 6.677]], "La": [[6.352, 9.249, 1.855], [2.9, 3.831, 4.456]], "O": [[4.059, 7.156, 6.997], [8.536, 6.449, 7.417], [6.188, 4.269, 6.788], [1.956, 2.109, 6.4], [4.997, 2.678, 4.42], [9.575, 6.192, 9.568], [2.704, 4.598, 6.644], [0.162, 9.024, 2.436], [2.094, 3.24, 2.374], [8.805, 2.931, 3.024], [10.334, 3.864, 0.86], [9.019, 0.206, 3.775], [3.877, 1.769, 8.426], [9.568, 1.055, 6.158], [7.761, 7.716, 0.292], [8.519, 6.132, 4.765], [4.129, 8.537, 4.133], [4.923, 0.996, 0.873], [2.936, 2.907, 0.178], [10.101, 6.814, 1.655], [4.682, 9.653, 8.698], [5.796, 3.208, 9.429], [6.48, 8.002, 8.12], [4.172, 0.5, 5.742], [3.781, 5.243, 1.509], [6.209, 2.75, 1.871], [3.929, 5.927, 4.34], [1.676, 5.808, 0.212], [1.036, 6.336, 7.828], [10.229, 1.137, 9.423], [5.014, 7.293, 0.012], [3.354, 1.01, 2.936], [0.329, 8.65, 9.975], [8.021, 8.056, 3.055], [6.79, 5.677, 9.39], [7.313, 2.219, 5.167], [6.73, 0.14, 6.63], [5.837, 6.839, 2.346], [6.745, 0.406, 9.754], [8.716, 10.018, 1.016], [0.376, 2.318, 4.344], [1.662, 10.087, 4.806], [5.935, 0.388, 3.563], [0.573, 1.496, 1.807], [1.933, 10.179, 7.856], [0.659, 3.741, 8.606], [3.715, 5.108, 9.036], [8.451, 9.739, 8.371], [2.69, 7.488, 2.052], [6.307, 7.185, 5.171], [0.596, 4.847, 3.444], [0.396, 7.374, 4.32], [8.61, 3.89, 8.483], [8.234, 2.213, 0.08], [2.414, 0.277, 0.199], [7.816, 5.218, 1.443], [8.717, 8.697, 5.721], [10.348, 4.607, 6.197], [6.682, 4.727, 3.79], [2.846, 7.498, 9.152]]}}, "run_times": ["melt and quench on the learned potential PET-MAD-S 1.6 (with VASP's single points, to correct its pressure), 6 runs (100 atoms): 5,268 to 6,726 s each on 4 vCPUs (AMD EPYC).", "r²SCAN+rVV10 relaxation in VASP, 6 runs (100 atoms): 219 to 468 s each on 16 vCPUs (AMD EPYC, Intel Xeon).", "r²SCAN response to a field in VASP, 4 runs (100 atoms): 762 to 1,388 s each on 16 vCPUs (AMD EPYC, Intel Xeon).", "r²SCAN+rVV10 force constants in VASP, 4 runs (100 atoms): 402 to 619 s each on 16 vCPUs (AMD EPYC, Intel Xeon).", "r²SCAN+rVV10 elastic constants in VASP, 6 runs (100 atoms): 401 to 1,334 s each on 16 vCPUs (AMD EPYC, Intel Xeon).", "HSE06 levels in VASP, 4 runs (100 atoms): 90 to 177 s each on 16 vCPUs (AMD EPYC, Intel Xeon).", "r²SCAN optical spectrum in VASP, 4 runs (100 atoms): 295 to 545 s each on 16 vCPUs (AMD EPYC, Intel Xeon)."]}